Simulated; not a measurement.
{"what": "The passage of one Pb atom through monolayer 1H-NbS₂ with no defect.", "series": ["Metals through monolayer 1H-NbS₂ with no defect (the metal changes)", "Pb through openings in monolayer 1H-NbS₂ (the opening changes)", "Pb through sheets with no defect (the sheet changes)"], "method": "Plane-wave PAW DFT in our DFT code, with a smooth cutoff about 330 eV, Gaussian smearing of 0.1 eV, a dipole correction and a search for lower electronic states at each minimum and top. Structures, and every value that names no other method, are from rev-vdW-DF2 on a shifted 2×2 k-mesh, at its own lattice constant. The values of r²SCAN+rVV10, RPBE are single points at those structures, and not their own minima or saddles. RPBE has no dispersion. In our tests r²SCAN+rVV10 made cells of this sheet magnetic with no guest, which is probably false and makes that method's values noisy. Each value under energies includes the change that rev-vdW-DF2 gave on a shifted 4×4 k-mesh. The periodic cell is neutral, with one guest, and the sheet free-standing, with no substrate, metal film or field. Energies are static, with no zero-point or thermal terms, and with collinear spin and no spin–orbit coupling.", "search": "The learned potential PET-MAD-S 1.6 proposed the structures: it dropped the atom on up to ten spots of each face (or of one, where they're alike) and put it at 16 random places in the sheet, all within 2.5 Å of the cell's middle, and relaxed 10 ways through, of which 3 had their minima relaxed in DFT. The minima and tops given here were then relaxed in rev-vdW-DF2, with every atom free and the cell fixed, the tops by a climbing elastic band. The atom was also dropped on any of the usual sites that those lacked in rev-vdW-DF2 itself. The path is the lowest over all those hops, which may be joined through copies by symmetry. Hops that looked far lower than the highest weren't climbed. No path was tried on which the atom stays behind in place of one of the sheet's, so a lower route may exist.", "lab_check": "The barriers are unchecked, as we found no measured one for a metal's passage through a known opening. Against related measurements, mostly on supported sheets or bulk crystals, r²SCAN+rVV10 missed two of our marks. Taking a top under the free atom's energy plus 0.3 eV as passable, it gave 4 of 5 reported outcomes (3 of them inferred with DFT's help), but not the only one that was blocked, Au at bilayer silica. For K on graphene it gave a binding 46% (0.46 eV) stronger, and a height just over 7% lower, than those on graphite, against marks of 25% and 7%. It met our marks on 6 bond lengths in graphene's holes (1.2% off on average; 4 are EXAFS fits of N-doped carbon powders) and on adatoms' sites and magnetism (5 of 6 right, but not Co's site).", "known_errors": "The search can miss a lower path or minimum. A second one, with other random starts and twice the effort, moved 5 of 58 random cases' barriers by over 0.1 eV: one down by 0.4 eV (53%), and four up by 8 to 14%. Another learned potential led DFT to a barrier over 0.1 eV lower in 2 of 27 (by 4 to 5%), and to such a deeper minimum in 1 of 28 (by 7% of its binding). Cells about twice as large moved 10 barriers by 0.05 eV on average (1.5% of their mean, but 45% of the smallest), and their binding energies by up to 7%, though the cases that depend most on the k-mesh weren't among them. In 4 cases VASP, on the same structures, differed by up to 0.02 eV in the barrier (at most 8%) and up to 0.13 eV in the binding energy (29% of that one).", "definitions": "A minimum counts if the guest has pulled none of the sheet's atoms from its place, or else only where no other was found. A landing is the lowest such one that an atom dropped from that side relaxed into, which can lie within the sheet, or at which the proposed paths stopped at over 2.1 Å from the middle on that side, if the way from there has the same top. A barrier is the path's top over that landing, so it leaves out the energy to get away again afterwards. The binding energy is the free atom's and the empty sheet's, less that of the deepest minimum that counts, which needn't lie on the path. A height is over the sheet's middle plane, as that lies about the atom. The solid metal is fcc Pb.", "empty_sheet": {"cell": "Nb16S32", "unstrained_lattice_constant_A": 3.332, "faces_are_alike": true, "widest_straight_channel_radius_to_the_nuclei_A": 1.91, "cell_moment_muB": {"rev-vdW-DF2": 0.0, "r²SCAN+rVV10": 0.0, "RPBE": 0.03}, "work_function_of_the_upper_face_eV": 6.26}, "free_atom_moment_muB": {"rev-vdW-DF2": 2.0, "r²SCAN+rVV10": 2.0, "RPBE": 2.0}, "energies": {"barrier_from_above_eV": {"rev-vdW-DF2": 5.84, "r²SCAN+rVV10": 6.15, "RPBE": 5.86}, "binding_energy_eV": {"rev-vdW-DF2": 4.14, "r²SCAN+rVV10": 3.7, "RPBE": 3.34}, "top_over_the_free_atom_eV": {"rev-vdW-DF2": 1.7, "r²SCAN+rVV10": 2.45, "RPBE": 2.52}, "deepest_minimum_over_the_solid_metal_eV": {"rev-vdW-DF2": -0.99}, "top_over_the_solid_metal_eV": {"rev-vdW-DF2": 4.85}}, "agreement": {"barrier_from_above": "The 3 functionals span 0.31 eV (5% of rev-vdW-DF2's value), and agree on the sign.", "binding_energy": "The 3 functionals span 0.80 eV (19% of rev-vdW-DF2's value), and agree on the sign.", "top_over_the_free_atom": "The 3 functionals span 0.82 eV (48% of rev-vdW-DF2's value), and agree on the sign."}, "rates": {"about": "log₁₀ of the passages a second of an atom at the upper landing, by Arrhenius's law with an assumed, and not calculated, attempt frequency of 10¹³ per second. It leaves out getting away on the far side, and the atom's leaving by easier ways.", "at_100_C": {"rev-vdW-DF2": -65.9, "r²SCAN+rVV10": -70.1, "RPBE": -66.1, "spread_in_decades": 4.2}, "at_400_C": {"rev-vdW-DF2": -30.7, "r²SCAN+rVV10": -33.0, "RPBE": -30.9, "spread_in_decades": 2.3}}, "landing_from_above": {"height_A": 3.38, "nearest_neighbours_A": {"S": [2.7, 2.7, 2.7], "Nb": [3.39]}, "guest_hirshfeld_moment_muB": 0.0, "guest_bader_charge_e": 0.99, "largest_move_of_a_sheet_atom_A": 0.09, "cell_moment_muB": {"rev-vdW-DF2": 0.0, "r²SCAN+rVV10": 0.3, "RPBE": 0.0}, "work_function_of_the_upper_face_eV": 5.23}, "top_of_the_path": {"height_A": -0.82, "nearest_neighbours_A": {"S": [2.41, 2.68, 2.7], "Nb": [2.7, 3.16, 3.24]}, "guest_hirshfeld_moment_muB": 0.0, "guest_bader_charge_e": 0.68, "sheet_bonds_opened": ["Nb–S from 2.47 to 4.12 Å", "Nb–S from 2.49 to 4.62 Å", "Nb–S from 2.49 to 4.95 Å", "Nb–S from 2.48 to 4.74 Å"], "sheet_bonds_made": ["Nb–S from 4.14 to 2.39 Å", "Nb–S from 5.32 to 2.67 Å"], "largest_move_of_a_sheet_atom_A": 2.47, "cell_moment_muB": {"rev-vdW-DF2": 0.0, "r²SCAN+rVV10": 0.8, "RPBE": 0.0}, "work_function_of_the_upper_face_eV": 5.94, "energy_of_bending_the_sheet_alone_eV": 5.7}, "path": {"about": "From above to below, in rev-vdW-DF2, without the finer mesh. Energies count from the landing from above, and the images' include the smearing's entropy.", "steps": [{"minimum_eV": 0.0, "height_A": 3.38, "nearest_neighbours_A": {"S": [2.7, 2.7, 2.7], "Nb": [3.39]}}, {"hop": "climbed", "top_eV": 5.91, "images_height_A": [3.38, 3.4, 1.97, 0.58, -0.82, -2.45, -3.24, -3.3, -3.38], "images_eV": [0.0, 2.31, 4.68, 5.54, 5.89, 4.92, 4.18, 2.04, 0.0], "images_cell_moment_muB": [0, 0, 0, 0, 0, 0, 0, 0, 0]}, {"minimum_eV": 0.0, "height_A": -3.38, "nearest_neighbours_A": {"S": [2.7, 2.7, 2.7], "Nb": [3.39]}}], "higher_paths_tops_eV": [6.78, 6.92]}, "structures": {"about": "Cartesian positions in Å, from rev-vdW-DF2, of the guest and of 24 of the sheet's atoms about its way.", "cell": [[13.329, 0.0, 0.0], [-6.664, 11.543, 0.0], [0.0, 0.0, 17.0]], "empty": ["Nb 0.02 1.92 0.00", "S 1.66 0.96 1.58", "S 1.66 0.96 -1.58", "Nb -1.67 4.81 0.00", "S -0.01 3.85 1.56", "S -0.01 3.85 -1.56", "Nb 1.66 -0.95 0.00", "S 3.32 -1.92 1.56", "S 3.32 -1.92 -1.56", "Nb 3.31 1.93 0.00", "Nb 1.68 4.79 0.00", "S -5.00 0.96 1.58", "S -5.00 0.96 -1.58", "S -3.34 -1.92 1.56", "S -3.34 -1.92 -1.56", "Nb -3.35 1.93 0.00", "S -1.67 0.96 1.55", "S -1.67 0.96 -1.55", "S -3.33 3.85 1.58", "S -3.33 3.85 -1.58", "Nb -0.02 -3.84 0.00", "Nb -1.66 -0.98 0.00", "S 0.00 -1.92 1.57", "S 0.00 -1.92 -1.57"], "landing_from_above": ["Pb 1.66 -0.96 3.39", "Nb -0.07 1.92 -0.01", "S 1.66 1.02 1.57", "S 1.66 0.97 -1.51", "Nb -1.66 4.79 -0.01", "S 0.00 3.85 1.56", "S 0.01 3.84 -1.57", "Nb 1.67 -0.96 0.00", "S 3.39 -1.96 1.57", "S 3.34 -1.93 -1.52", "Nb 3.40 1.92 0.00", "Nb 1.66 4.84 -0.01", "S -5.00 0.97 1.55", "S -5.00 0.97 -1.55", "S -3.33 -1.93 1.56", "S -3.33 -1.92 -1.57", "Nb -3.30 1.90 0.00", "S -1.68 0.97 1.61", "S -1.67 0.97 -1.60", "S -3.34 3.85 1.55", "S -3.35 3.85 -1.55", "Nb 0.04 -3.90 0.00", "Nb -1.70 -0.90 -0.01", "S -0.05 -1.95 1.57", "S -0.01 -1.93 -1.51"], "top_of_the_path": ["Pb -0.58 1.57 -1.26", "Nb 1.07 3.72 -1.32", "S 1.65 0.94 1.65", "S 2.06 1.21 -1.70", "Nb -1.75 4.86 -0.50", "S 0.08 3.85 0.89", "S -0.55 4.37 -2.81", "Nb 1.69 -0.87 0.04", "S 3.24 -1.99 1.59", "S 3.28 -1.87 -1.54", "Nb 3.43 1.80 0.37", "Nb 2.17 4.99 1.03", "S -4.91 0.88 1.58", "S -5.30 0.80 -1.59", "S -3.34 -1.94 1.64", "S -3.56 -2.28 -1.51", "Nb -3.57 1.80 -0.24", "S -1.68 0.90 1.09", "S -2.47 0.36 -2.12", "S -3.15 3.75 1.26", "S -3.52 3.75 -1.81", "Nb -0.01 -3.89 0.08", "Nb -1.85 -1.19 -0.13", "S -0.05 -1.85 1.51", "S 0.01 -1.93 -1.55"]}, "run_times": ["relaxation with rev-vdW-DF2 in our DFT code (3 atoms): 11 s on 8 vCPUs (AMD EPYC).", "starting structures, relaxed by the learned potential PET-MAD-S 1.6 (48 atoms): 43 s on 4 vCPUs (AMD EPYC).", "rev-vdW-DF2 relaxations in our DFT code, with searches for lower electronic states, 8 runs (48 to 49 atoms): 61 to 696 s each on 16 vCPUs (AMD EPYC, Intel Xeon).", "a search for resting places and paths, by the learned potential PET-MAD-S 1.6 (49 atoms): 717 s on 8 vCPUs (AMD EPYC).", "rev-vdW-DF2 climbing elastic band in our DFT code, with a search for lower electronic states at its top, 3 runs (49 atoms): 269 to 569 s each on 16 vCPUs (AMD EPYC, Intel Xeon).", "single points in our DFT code, with searches for lower electronic states, by rev-vdW-DF2, r²SCAN+rVV10, RPBE, 4 runs (1 to 49 atoms): 128 to 1,720 s each on 16 vCPUs (AMD EPYC, Intel Xeon).", "single points in our DFT code, with searches for lower electronic states, by rev-vdW-DF2 (48 atoms): 86 s on 16 vCPUs (AMD EPYC).", "rev-vdW-DF2 relaxation of the solid metal in our DFT code (1 atoms): 15 s on 8 vCPUs (AMD EPYC)."]}